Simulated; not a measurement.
{"formula": "K2HfWO6", "space_group": "Fm-3m", "property": "band gap", "method": {"name": "HSE06, without phonons or spin–orbit coupling, but for the values that name the coupling", "program": "dft", "known_error": "In our tests on 25 oxides of early transition metals to which it gave 2 to 4 eV, HSE06 missed the measured gap, mostly an edge of absorption, by 0.4 eV on average, and was usually too wide."}, "notes": ["The change that spin–orbit coupling makes to the gap is from HSE06 made self-consistent with it."], "values": {"band_gap_eV": 3.43, "gap_type": "direct", "valence_top_at": "Γ", "conduction_bottom_at": "Γ", "least_direct_gap_eV": 3.43, "band_gap_with_spin_orbit_eV": 3.29, "least_direct_gap_with_spin_orbit_eV": 3.29}, "structure": {"cell": {"a": 8.026}, "sites": [["K", "8c", 0.25, 0.25, 0.25], ["Hf", "4a", 0, 0, 0], ["W", "4b", 0.5, 0.5, 0.5], ["O", "24e", 0.2601, 0, 0]], "relaxed_in": "r²SCAN", "starting_structure": "a calculated one from the Alexandria database"}, "ground_state": {"method": "r²SCAN", "program": "dft", "energy_above_hull_meV_per_atom": 12, "band_gap_eV": 2.48, "band_gap_with_spin_orbit_eV": 2.33, "magnetic_order": "none"}, "run_times": {"this_property": ["HSE06 single point, 2 runs (10 atoms): 4 s (3×3×3 k-mesh) and 6 s (4×4×4 k-mesh) on 16 vCPUs (AMD EPYC).", "HSE06+SOC single point (10 atoms, 3×3×3 k-mesh): 11 s on 16 vCPUs (AMD EPYC).", "Together these used 5.6 vCPU-minutes."]}}